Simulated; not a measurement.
{"formula": "La2ZnTiO6", "space_group": "R-3", "property": "relaxed structure and formation energy", "method": {"name": "r²SCAN", "program": "dft", "known_error": "On oxides and halides in our tests, it missed measured formation enthalpies by 0.07 eV per atom and volumes by 1% on average. Its competing phases and elements may have used any of our builds. Put on one zero, their energies agreed within 0.13 meV per atom in nine of ten, but about one magnetic run in fifty ended in another state."}, "notes": ["A learned potential took the relaxation's first steps, and DFT finished it. No distortion of lower symmetry was looked for, except any that an order of spins or orbitals brings, so the crystal may be unstable against one.", "The hull is built from a list of measured and predicted phases of these elements, in the same method. Most of those were relaxed by a learned potential and then loosely by DFT, which in a few left the potential's cell as it was.", "In our tests the cohesive energies of 22 transition metals missed by 0.4 eV per atom on average, and a compound carries its elements' errors in proportion.", "Through its 9 O, La shares faces with 1 Zn and 1 Ti, edges with 6 La, 3 Zn and 3 Ti, and corners with 6 La. Through its 6 O, Zn shares faces with 2 La, edges with 6 La, and corners with 6 Ti. Through its 6 O, Ti shares faces with 2 La, edges with 6 La, and corners with 6 Zn.", "The relaxed crystal is itself among the listed phases, one from the Materials Project.", "In a wide-gap oxide of Ti, V, Nb, Ta, Mo or W, the gap in r²SCAN is typically 0 to 15% below the measured edge of absorption, by our tests."], "caution": "Some of these results are doubtful; see the notes after them.", "values": {"formation_energy_eV_per_atom": -3.262, "energy_above_hull_meV_per_atom": 10, "cohesive_energy_eV_per_atom": 6.37, "band_gap_eV": 3.45, "gap_is_direct": false, "least_direct_gap_eV": 3.46, "density_g_per_cm3": 6.59, "volume_Å3_per_atom": 12.28, "magnetic_order": "none", "dimensions_of_bonding": 3, "is_polar": false, "nearest_neighbours_Å": {"Ti–O": 1.95, "Zn–O": 2.08, "La–O": 2.39}, "neighbours": {"La": "9 O (3 at 2.39, 3 at 2.78 and 3 at 2.82 Å) [3 more O at 3.23 Å]", "Zn": "6 O at 2.08 Å [ZnO₆ octahedron]", "Ti": "6 O at 1.95 Å [TiO₆ octahedron]", "O": "1 Ti at 1.95 Å, 1 Zn at 2.08 Å (Ti–O–Zn 156°) and 3 La (1 at 2.39, 1 at 2.78 and 1 at 2.82 Å)"}, "shortest_distances_of_other_pairs_Å": {"La–Zn": 3.36, "La–Ti": 3.37, "La–La": 3.94, "Zn–Ti": 3.95}, "lowest_mixture_of_other_formulas": [{"formula": "La2TiO5", "space_group": "Pnma", "share_of_atoms": 0.8, "formation_energy_eV_per_atom": -3.678, "structure_is_from": "the Materials Project"}, {"formula": "ZnO", "space_group": "P6_3mc", "share_of_atoms": 0.2, "formation_energy_eV_per_atom": -1.636, "structure_is_from": "the Materials Project"}], "energy_above_that_mixture_meV_per_atom": 8}, "measured": ["Measured on La2TiZnO6 (P21/c): band gap 3.9 eV (powder, diffuse reflectance).", "Measured on La2TiZnO6 (P21/c): volume 12.33 Å³/atom (diffraction)."], "structure": {"cell": {"a": 5.623, "c": 13.456}, "sites": [["La", "6c", 0, 0, 0.2498], ["Zn", "3a", 0, 0, 0], ["Ti", "3b", 0, 0, 0.5], ["O", "18f", 0.0134, 0.432, 0.2485]], "relaxed_in": "r²SCAN", "before_relaxation": {"source": "a calculated one from the Alexandria database", "space_group": "R-3", "cell": {"a": 5.677, "c": 13.555}, "sites": [["La", "6c", 0, 0, 0.2501], ["Zn", "3a", 0, 0, 0], ["Ti", "3b", 0, 0, 0.5], ["O", "18f", 0.0151, 0.4267, 0.2486]]}}, "notes_on_the_results": {"notes": ["The formation energy is relative to double hcp La, hcp Zn, ω-Ti (lower in r²SCAN than its usual form) and O₂ molecules.", "The crystal lies 10 meV per atom above another structure of this formula, a measured one (COD 2100561) in space group P2_1/c. That structure has a formation energy of −3.272 eV per atom and 12.4 Å³ per atom, and is listed with 20 atoms in its primitive cell. On its own mesh of k-points, that structure's gap is 3.4 eV in r²SCAN.", "No moments survive from a start with parallel spins.", "The band gap is indirect, from the zone-boundary point k = (0.5, 0, 0.5) to the zone-boundary point k = (0, 0.5, 1). The least direct gap lies at the zone-boundary point k = (0.5, 0, 0.5). Here k is in the reciprocal axes of the conventional cell."]}, "run_times": {"relaxation_and_ground_state": ["The learned potential PET-MAD, first guess at the structure, which DFT may not use (10 atoms): 10 s on 4 vCPUs (Intel Xeon).", "r²SCAN single point, 2 runs (10 atoms): 8 s (4×4×4 k-mesh, spin-polarised) and 10 s (7×7×7 k-mesh) on 4 vCPUs (AMD EPYC).", "r²SCAN relaxation (10 atoms, 4×4×4 k-mesh, 5 steps): 11 s on 4 vCPUs (AMD EPYC).", "r²SCAN single point with band energies, 3 runs (10 atoms, 4×4×4 k-mesh): from 6 s (bands at 19 k-points) to 11 s (bands at 90 k-points) on 4 vCPUs (AMD EPYC), summing to 25 s.", "Together these used 4.3 vCPU-minutes."]}}